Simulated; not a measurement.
{"reaction": "MoCl4(NCMe)2 + H2 → MoHCl3(NCMe)2 + HCl", "what": "Exchange of Cl in bis(acetonitrile)tetrachloromolybdenum with H2, in the gas", "ligands": {"NCMe": "acetonitrile"}, "about": "Each species is calculated as one uncharged molecule in vacuum, in its lowest form found, whatever its form in a real solid, liquid or vapour. Molecules are chosen to fill series, and some have never been made.", "series": ["Exchange of Cl in MoCl4Z2 (Z neutral) with H2, in the gas", "Exchange of Cl in MoCl4(NCMe)2 with a co-reactant, in the gas"], "method": {"program": "The DFT code, in Gaussian basis sets, with all electrons and scalar relativity (X2C).", "structures": "Shapes, conformers and spins were searched with the learned potential OrbMol-v2. The lowest few of each spin were then relaxed in PBE0-D3(BJ), which also gave the harmonic vibrations. That used x2c-TZVPPall on C and H, and the energies' basis on other atoms.", "energies": "Single points on those structures, each with a search for lower electronic states, in x2c-TZVPPall (quadruple zeta from K on) with added diffuse functions, and with no counterpoise correction. Open shells are unrestricted, and so is a singlet where that lowers it. Each species has the spin that is lowest in ωB97M-V, which is the main method. ωB97M(2) is a double hybrid. Its second-order term can fail badly for a partly filled d shell, above all in the first row.", "CCSD(T)": "On restricted Hartree–Fock orbitals, in x2c-TZVPPall, plus MP2's change on going to x2c-QZVPPall with added diffuse functions. Hf to Hg instead have cc-pwCVTZ-PP and cc-pwCVQZ-PP, with core potentials. The valence is correlated, with any shells just under it, and the rest is frozen. It isn't extrapolated to a complete basis.", "thermal_terms": "An ideal gas at 1 bar, of rigid rotors with PBE0-D3(BJ)'s unscaled harmonic vibrations. The entropy of modes under about 100 cm⁻¹ is damped by Grimme's formula. Only one conformer counts, so entropies and free energies of floppy molecules are rough. All the methods share these terms, and the spin–orbit shift.", "charges_and_bond_orders": "Intrinsic charges and spin populations come from the DFT code's own form of intrinsic atomic orbitals, and bond orders are Wiberg–Mayer indices in similar orbitals.", "spin_orbit_coupling": "Its shift is that of self-consistent two-component PBE0, in a triple-zeta basis with spin–orbit core potentials on heavy atoms. A light degenerate radical has its first-order lowering instead, and a free F, Cl or Br atom has its hydride's shift plus that lowering (an atom's from the DFT code's built-in PBE atom)."}, "check_against_measurements": "This reaction counts as unchecked, as the check had too few cases like it. On 30 measured exchange enthalpies (nearly all the mean, per ligand, of replacing all of a centre's halides, methyls or hydrides with HF or water), ωB97M-V is off by a mean of 5 kJ/mol (11%), and passes the marks that were set beforehand.", "check_of_the_search": "Of 139 random reactions that were searched again, with 2.5 times the effort and other random starts, 0 of 263 species and 2 of 32 saddles came out over 4 kJ/mol lower. The largest fall in a barrier was 41 kJ/mol (13%). The reaction enthalpies moved by a mean of 0.1 kJ/mol (0.04%). That leaves out 1 whose repeat hadn't ended.", "products_less_reactants": {"enthalpy_at_298_K_kJ_per_mol": {"ωB97M-V": 92.2, "PBE0-D3(BJ)": 98.3, "r²SCAN-D4": 112.7, "ωB97M(2)": 100.4, "CCSD(T)": 92.3}, "agreement": "The 5 values agree on its sign. They span 20 kJ/mol, or 22% of ωB97M-V's.", "its_parts_kJ_per_mol": {"ωB97M-V electronic energy": 88.6, "spin–orbit shift": 0.2, "PBE0-D3(BJ) zero-point energy": 7.1, "heating to 298 K": -3.6}, "PBE0-D3(BJ)_entropy_at_298_K_J_per_mol_K": 42, "ωB97M-V_Gibbs_energy_at_1_bar_kJ_per_mol": {"298 K": 80, "500 K": 72, "700 K": 65}, "D3(BJ)_dispersion's_part_of_PBE0's_value_kJ_per_mol": 8.3}, "barrier": {"path": "One step, in the reactant's spin, in which one molecule of the co-reactant binds to the centre, and passes a hydrogen to the leaving ligand's donor atom. No other mechanism was searched, and one may be faster. Oxidative addition followed by reductive elimination, a common path on a centre with d electrons to spare, wasn't searched.", "search": "It's the lowest found in 48 tries with the learned potential OrbMol-v2, refined in PBE0-D3(BJ). It was followed downhill to both sides in PBE0-D3(BJ) too.", "check_against_measurements": "This kind of step is unchecked, as the check had no such case. A check on 9 measured activation energies (of β-hydride elimination from alkyls of B, Al and Ga, and of the decay of SiH4, Si2H6 and GeH4) missed its marks, as only 5 gave a saddle in PBE0. With ωB97M-V added for such saddles, 9 of the same cases give one, and ωB97M-V is off by a mean of 10 kJ/mol (6.3%), and most on Si2H6, whose saddle lies under its products. Its changes between like molecules are 83% off, and too few are clear for a verdict.", "from_the_separate_reactants_to_the_saddle_without_tunnelling": {"enthalpy_at_298_K_kJ_per_mol": {"ωB97M-V": 132.7, "PBE0-D3(BJ)": 125.9, "r²SCAN-D4": 131.3, "ωB97M(2)": 138.5, "CCSD(T)": 132.1}, "agreement": "The 5 values agree on its sign. They span 13 kJ/mol, or 10% of ωB97M-V's.", "its_parts_kJ_per_mol": {"ωB97M-V electronic energy": 130.4, "spin–orbit shift": 0.2, "PBE0-D3(BJ) zero-point energy": 10.1, "heating to 298 K": -8.0}, "PBE0-D3(BJ)_entropy_at_298_K_J_per_mol_K": -103, "ωB97M-V_Gibbs_energy_at_1_bar_kJ_per_mol": {"298 K": 164, "500 K": 186, "700 K": 210}, "D3(BJ)_dispersion's_part_of_PBE0's_value_kJ_per_mol": -1.5}, "saddle_in_PBE0-D3(BJ)": {"imaginary_wavenumber_cm⁻¹": 96, "breaking": [{"bond": "H–H", "length_Å": 1.177, "order": 0.2}, {"bond": "Mo–Cl", "length_Å": 2.941, "order": 0.26}], "forming": [{"bond": "Cl–H", "length_Å": 1.397, "order": 0.66}, {"bond": "Mo–H", "length_Å": 1.717, "order": 0.62}], "moving_hydrogen's_intrinsic_charge_e": 0.18, "centre's_intrinsic_charge_e": 1.08, "atoms_Å": "Mo 0.000 0.000 0.000; Cl -1.531 1.549 -0.787; Cl -1.868 -1.249 0.844; Cl 1.924 1.249 -0.468; Cl 1.872 -1.536 1.670; C -0.020 -0.944 -4.599; C 0.000 -0.722 -3.176; N 0.013 -0.530 -2.049; H -0.097 -2.011 -4.810; H 0.897 -0.554 -5.042; H -0.876 -0.427 -5.034; C -0.295 2.098 4.204; C -0.167 1.439 2.931; N -0.073 0.909 1.924; H 0.587 2.711 4.394; H -0.394 1.351 4.992; H -1.182 2.732 4.197; H 0.241 -1.679 -0.269; H 1.016 -1.826 0.604"}}, "rates": {"method": "Transition-state theory for this one path, with no tunnelling or recrossing, for a free precursor molecule in 100 Pa of the co-reactant. It's capped where the step or its reverse would outrun the collisions of hard spheres 5 Å across. Oxidative addition followed by reductive elimination, a common path on a centre with d electrons to spare, wasn't searched. It's the forward rate alone, in the high-pressure limit, so a small molecule at a reactor's pressure can be far slower, and a surface far faster. The rates aren't checked against measurements, and an error of 10 kJ/mol changes one 8-fold at 300 °C. The methods share their entropies, whose error can be tenfold too, and isn't in the spread.", "200 °C": {"log10_of_the_rate_per_s": {"ωB97M-V": -10.2, "PBE0-D3(BJ)": -9.5, "r²SCAN-D4": -10.0, "ωB97M(2)": -10.8, "CCSD(T)": -10.1}, "spread_across_methods_in_powers_of_ten": 1.4, "in_ωB97M-V": {"set_by": "the saddle", "ΔH_kJ_per_mol": 130, "log10_of_the_prefactor_of_exp(−ΔH/RT)_per_s": 4.1}}, "300 °C": {"log10_of_the_rate_per_s": {"ωB97M-V": -7.7, "PBE0-D3(BJ)": -7.0, "r²SCAN-D4": -7.5, "ωB97M(2)": -8.2, "CCSD(T)": -7.6}, "spread_across_methods_in_powers_of_ten": 1.2, "in_ωB97M-V": {"set_by": "the saddle", "ΔH_kJ_per_mol": 129, "log10_of_the_prefactor_of_exp(−ΔH/RT)_per_s": 4.1}}, "400 °C": {"log10_of_the_rate_per_s": {"ωB97M-V": -5.9, "PBE0-D3(BJ)": -5.3, "r²SCAN-D4": -5.8, "ωB97M(2)": -6.3, "CCSD(T)": -5.8}, "spread_across_methods_in_powers_of_ten": 1.0, "in_ωB97M-V": {"set_by": "the saddle", "ΔH_kJ_per_mol": 128, "log10_of_the_prefactor_of_exp(−ΔH/RT)_per_s": 4.1}}}, "species": [{"species": "MoCl4(NCMe)2", "name": "bis(acetonitrile)tetrachloromolybdenum", "formula": "C4H6Cl4MoN2", "spin": "triplet", "⟨S²⟩_in_ωB97M-V": 2.012, "spins_tried": ["singlet", "triplet"], "electronic_energies_of_other_low_spins_over_this_one_kJ_per_mol": {"broken-symmetry singlet (a mixture of spins, with ⟨S²⟩ = 1.00 in ωB97M-V)": {"ωB97M-V": 31.8, "PBE0-D3(BJ)": 30.2, "r²SCAN-D4": 30.9, "ωB97M(2)": 29.2}}, "starts_relaxed": {"by the learned potential": 66, "by DFT, until clearly higher": 5}, "in_PBE0-D3(BJ)": {"bonds_to_the_centre": [{"ligand": "Cl", "count": 4, "distances_Å": {"Mo–Cl": 2.331}, "bond_order": 0.79, "relaxed_force_constant_N_per_m": 174, "ligand's_intrinsic_charge_e": -0.41}, {"ligand": "NCMe", "count": 2, "distances_Å": {"Mo–N": 2.105}, "bond_order": 0.46, "relaxed_force_constant_N_per_m": 145, "ligand's_intrinsic_charge_e": 0.21}], "angles_degrees": {"Cl–Mo–Cl": [90, 180], "Cl–Mo–N": [90], "N–Mo–N": [180]}, "centre's_charge_e": {"intrinsic": 1.22, "Bader": 2.09}, "centre's_intrinsic_spin_population": 1.7, "dipole_moment_D": 0.08, "highest_filled_level_eV": -6.38, "orbital_gap_eV": 2.9, "zero_point_energy_kJ_per_mol": 261.7, "entropy_at_298_K_J_per_mol_K": 558, "strongest_harmonic_infrared_bands_[cm⁻¹,km/mol]": [[120, 18], [365, 398], [446, 26], [1455, 51], [2433, 69]], "atoms_Å": "Mo 0.000 0.000 0.000; Cl -1.909 1.215 -0.559; Cl -1.332 -1.813 0.607; Cl 1.330 1.815 -0.608; Cl 1.911 -1.213 0.558; C 0.249 -1.620 -4.391; C 0.170 -1.125 -3.041; N 0.108 -0.733 -1.970; H -0.042 -2.670 -4.414; H 1.272 -1.520 -4.758; H -0.421 -1.045 -5.032; C -0.222 1.665 4.376; C -0.158 1.150 3.033; N -0.105 0.742 1.968; H 0.780 1.931 4.714; H -0.638 0.906 5.040; H -0.858 2.551 4.399"}}, {"species": "H2", "name": "hydrogen", "formula": "H2", "smiles": "[H][H]", "spin": "singlet"}, {"species": "MoHCl3(NCMe)2", "name": "bis(acetonitrile)trichlorohydridomolybdenum", "formula": "C4H7Cl3MoN2", "spin": "triplet", "⟨S²⟩_in_ωB97M-V": 2.015, "spins_tried": ["singlet", "triplet"], "electronic_energies_of_other_low_spins_over_this_one_kJ_per_mol": {"broken-symmetry singlet (a mixture of spins, with ⟨S²⟩ = 0.97 in ωB97M-V)": {"ωB97M-V": 32.9, "PBE0-D3(BJ)": 32.9, "r²SCAN-D4": 34.3, "ωB97M(2)": 30.9}}, "starts_relaxed": {"by the learned potential": 66, "by DFT, until clearly higher": 6}, "in_PBE0-D3(BJ)": {"bonds_to_the_centre": [{"ligand": "H", "count": 1, "distances_Å": {"Mo–H": 1.68}, "bond_order": 0.8, "relaxed_force_constant_N_per_m": 209, "ligand's_intrinsic_charge_e": -0.15}, {"ligand": "Cl", "count": 2, "distances_Å": {"Mo–Cl": 2.304}, "bond_order": 0.82, "relaxed_force_constant_N_per_m": 195, "ligand's_intrinsic_charge_e": -0.42}, {"ligand": "Cl", "count": 1, "distances_Å": {"Mo–Cl": 2.337}, "bond_order": 0.79, "relaxed_force_constant_N_per_m": 186, "ligand's_intrinsic_charge_e": -0.42}, {"ligand": "NCMe", "count": 2, "distances_Å": {"Mo–N": 2.167}, "bond_order": 0.38, "relaxed_force_constant_N_per_m": 108, "ligand's_intrinsic_charge_e": 0.16}], "angles_degrees": {"Cl–Mo–Cl": [92, 109], "Cl–Mo–H": [100, 138], "Cl–Mo–N": [80, 81, 84, 171], "H–Mo–N": [72], "N–Mo–N": [98]}, "centre's_charge_e": {"intrinsic": 1.08, "Bader": 1.9}, "centre's_intrinsic_spin_population": 1.8, "dipole_moment_D": 10.88, "highest_filled_level_eV": -5.81, "orbital_gap_eV": 3.49, "zero_point_energy_kJ_per_mol": 277.3, "entropy_at_298_K_J_per_mol_K": 543, "strongest_harmonic_infrared_bands_[cm⁻¹,km/mol]": [[353, 144], [382, 82], [668, 32], [1458, 50], [1913, 126]], "atoms_Å": "Mo 0.000 0.000 0.000; H -0.087 0.244 -1.660; Cl 2.273 0.197 0.319; Cl -0.363 2.150 0.744; Cl -0.861 -1.501 1.571; C -4.615 0.388 -1.023; C -3.208 0.198 -0.770; N -2.094 0.062 -0.554; H -4.818 0.320 -2.092; H -5.191 -0.374 -0.497; H -4.915 1.373 -0.664; C 1.401 -4.072 -1.989; C 0.895 -2.842 -1.430; N 0.511 -1.866 -0.974; H 1.095 -4.165 -3.032; H 2.490 -4.071 -1.935; H 1.016 -4.920 -1.423"}}, {"species": "HCl", "name": "hydrogen chloride", "formula": "HCl", "smiles": "Cl", "spin": "singlet"}], "run_times": ["search over shapes, conformers and spins, with the learned potential OrbMol-v2, 4 runs (2 to 17 atoms): 9 to 168 s each on 4 vCPUs (AMD EPYC).", "PBE0-D3(BJ) relaxations and vibrations, in the DFT code, 2 runs (17 atoms): 2,448 to 3,054 s each on 8 vCPUs (AMD EPYC).", "single points in four functionals, with PBE0's charges and bond orders, in the DFT code, 5 runs (17 to 19 atoms): 226 to 536 s each on 8 vCPUs (AMD EPYC).", "PBE0-D3(BJ) relaxations and vibrations, in the DFT code, 2 runs (2 atoms): 3 to 4 s each on 4 vCPUs (AMD EPYC).", "single points in four functionals, with PBE0's charges and bond orders, in the DFT code, 2 runs (2 atoms): 8 to 10 s each on 4 vCPUs (AMD EPYC).", "PBE0 single points without and with spin–orbit coupling, in the DFT code, 3 runs (17 to 19 atoms): 159 to 235 s each on 8 vCPUs (AMD EPYC).", "CCSD(T) in a triple-zeta basis, and MP2 in a quadruple-zeta one, in the DFT code, 3 runs (17 to 19 atoms): 71 to 213 s each on one H200.", "PBE0 single points without and with spin–orbit coupling, in the DFT code, 2 runs (2 atoms): 3 s each on 4 vCPUs (AMD EPYC).", "CCSD(T) in a triple-zeta basis, and MP2 in a quadruple-zeta one, in the DFT code, 2 runs (2 atoms): 3 s each on 4 vCPUs (AMD EPYC).", "search for the saddle point, with the learned potential OrbMol-v2 (19 atoms): 426 s on 4 vCPUs (AMD EPYC).", "PBE0-D3(BJ) saddle search and vibrations, in the DFT code (19 atoms): 2,947 s on 8 vCPUs (AMD EPYC)."]}